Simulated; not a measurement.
{"formula": "SrPd4AlSn2", "space_group": "R-3m", "property": "plasma frequency and Fermi velocity", "method": {"name": "r²SCAN", "program": "The DFT code and BoltzTraP2 26.3.1", "known_error": "In our tests on 28 metals, its plasma frequencies missed the measured ones by 13% in the median and were mostly too high, most of all in the magnets Fe and FeSn, at 1.7 and 2.6 times the measured."}, "notes": ["BoltzTraP2 interpolated the bands from 2893 irreducible k-points. The sums over the Fermi surface are at 300 K, without spin–orbit coupling. The plasma frequency is Drude's, unscreened. All electrons are taken to have one mean free path λ, which isn't calculated. Correlations that make electrons heavier are left out."], "values": {"plasma_frequency_eV": 5.55, "rms_fermi_velocity_1e5_m_per_s": 7.65, "resistivity_times_mean_free_path_1e-16_ohm_m2": 12.9, "lowest_plasma_frequency_eV": 3.69, "highest_plasma_frequency_eV": 6.27, "resistivity_times_mean_free_path_along_best_axis_1e-16_ohm_m2": 10.6, "resistivity_times_mean_free_path_along_worst_axis_1e-16_ohm_m2": 22.7}, "structure": {"cell": {"a": 4.495, "c": 27.555}, "sites": [["Sr", "3a", 0, 0, 0], ["Pd", "6c", 0, 0, 0.1411], ["Pd", "6c", 0, 0, 0.4113], ["Al", "3b", 0, 0, 0.5], ["Sn", "6c", 0, 0, 0.243]], "relaxed_in": "r²SCAN", "starting_structure": "a calculated one from the Alexandria database"}, "ground_state": {"method": "r²SCAN", "program": "dft", "energy_above_hull_meV_per_atom": 80, "magnetic_order": "none"}, "notes_on_the_results": {"notes": ["The plasma frequency is 6.27 eV in the ab plane and 3.69 along c, with a root mean square of 5.55. On their own k-mesh, these sums have 0.40 states per eV and atom at the Fermi level.", "The resistivity times λ is 10.6 × 10⁻¹⁶ Ω m² in the ab plane and 22.7 along c, with a harmonic mean of 12.9."]}, "run_times": {"this_property": ["r²SCAN single point with band energies (8 atoms, 338 k-points, bands at 60 k-points): 9 s on 4 vCPUs (AMD EPYC).", "r²SCAN single point with band energies, 9 runs (8 atoms, 338 k-points): from 10 s (bands at 144 k-points) to 38 s (bands at 320 k-points) on 16 vCPUs, summing to 2.8 min.", "BoltzTraP2, band interpolation and Boltzmann transport, 5 runs (8 atoms, 6 bands): from 15 s (144 irreducible k-points) to 62 s (2,893 irreducible k-points) on 4 vCPUs (Intel Xeon), summing to 2.1 min.", "Together these used 54 vCPU-minutes."]}}